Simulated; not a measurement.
{"formula": "SrGe6N8", "space_group": "Imm2", "property": "large polarons", "method": {"name": "r²SCAN, by Fröhlich's model and Feynman's solution of it, from the band masses, the Born charges and the vibrations at Γ", "program": "dft", "known_error": "In our tests on six simple semiconductors and halides, the electrons' coupling lay within 20% of the value that follows from measurements in five (listed by Devreese, arXiv:cond-mat/0004497) and was half of it in CuCl (whose measured phonon we took from memory), and holes, edges of d or f bands and compounds of Pb, Bi or Po weren't tested."}, "notes": ["Masses are in electron masses, at the polar phonons' energy from each band edge, and α is the Fröhlich coupling. The model leaves out short-range forces, which can trap a carrier whatever its α.", "Here k is in the reciprocal vectors of the cell that is given.", "The remaining notes are on the crystal's structure and ground state.", "The gap in r²SCAN is typically 20 to 30% too narrow, by our tests."], "values": {"electron_frohlich_coupling": 2.92, "electron_polaron_binding_meV": 118, "electron_polaron_mass_m_e": 1.8, "hole_frohlich_coupling": 4.02, "hole_polaron_binding_meV": 167, "hole_polaron_mass_m_e": null, "mean_longitudinal_polar_phonon_meV": 39}, "structure": {"cell": {"a": 8.277, "b": 9.698, "c": 5.081}, "sites": [["Sr", "2a", 0, 0, 0], ["Ge", "4d", 0, 0.3754, 0.4875], ["Ge", "8e", 0.2054, 0.3406, -0.0003], ["N", "4c", 0.1989, 0, 0.5889], ["N", "4d", 0, 0.3088, 0.1457], ["N", "8e", 0.1871, 0.3096, 0.6407]], "relaxed_in": "r²SCAN", "starting_structure": "a guess, made by putting other elements into another crystal's structure, and relaxing or resizing it with learned potentials"}, "ground_state": {"method": "r²SCAN", "program": "dft", "energy_above_hull_meV_per_atom": 0, "magnetic_order": "none"}, "notes_on_the_results": {"notes": ["ε∞ is 5.01 and ε₀ is 17.8, and 1/ε∞ − 1/ε₀, as a mean over directions, is 0.143. The longitudinal polar modes that screen most lie between 11 and 111 meV. One mean stands for them only roughly.", "Electrons, at a point near k = (0, 1, 0.18): the conductivity mass is 0.91, and α uses ⟨√m⟩² = 0.95. Summed over the polar modes, α is 2.92, and with a mean phonon of 39 meV the length √(ħ/2mω) is 10.2 Å. The polaron is bound by 118 meV, and its mass is 1.8. Another valley at a point near k = (0, 0.32, 0), 0.07 eV further from the gap, is left out.", "Holes, at the zone-boundary point k = (0.5, 0.5, 0): the conductivity mass is 1.4, and α uses ⟨√m⟩² = 1.9. Summed over the polar modes, α is 4.02, and with a mean phonon of 39 meV the length √(ħ/2mω) is 7.2 Å. The polaron is bound by 167 meV, and its mass is 7.3. With the band's anisotropy, the coupling is taken to add to the polaron's mass as α = 5.57 would in a round band. By direction and band, the masses run from about 0.61 to 5.5 or more, so one mass stands for them only roughly. The polaron's mass counts as no value, since at so strong a coupling it rises steeply with any error in α, and the carrier may trap itself. Another valley at the zone-boundary point k = (0, 0.5, 0.5), 0.07 eV further from the gap, is left out."]}, "run_times": {"this_property": ["r²SCAN DFPT Γ-point phonons, permittivity and Born charges with their ground state (15 atoms, 45 k-points, further k-points of its own for the field's response): 34 s on 16 vCPUs (AMD EPYC).", "r²SCAN single point with band energies, 2 runs (15 atoms, 45 k-points): 8 s (bands at 91 k-points) and 10 s (bands at 106 k-points) on 16 vCPUs (AMD EPYC).", "r²SCAN single point with band energies, 7 runs (15 atoms, 45 k-points): from 13 s (bands at 1 k-point) to 25 s (bands at 25 k-points) on 4 vCPUs (Intel Xeon), summing to 2.3 min.", "Together these used 23 vCPU-minutes."]}}